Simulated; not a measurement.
{"formula": "CuBr", "space_group": "F-43m", "property": "the electronic and static permittivities, Born charges and optical vibrations at Γ", "method": {"name": "the dielectric response, starting from the crystal as relaxed in RPBE", "program": "our DFT code", "run_in": "RPBE", "as_run": ["Our DFT code calculated the response to a field and the vibrations at Γ by perturbation theory in RPBE, for the relaxed crystal. The k-mesh may be coarse for the vibrations. It wasn't refined further, since a small error in their forces would change the static permittivity by under 4%."], "by_quantity": ["birefringence: RPBE, of the electrons alone, at long wavelengths; in size", "refractive index: RPBE, of the electrons alone, at long wavelengths"], "in_general": "Perturbation theory gives the electronic permittivity and, except in most magnets, the Born charges. Where it can't take the ground state's functional, another stands in. Harmonic vibrations give the ions' part. Against measurements, r²SCAN's electronic permittivity was typically 5% off (HSE06's 2%), at worst 31% high or 66% low, and the top frequency 3%. Across 120 crystals, r²SCAN's static permittivity was typically 4% off below 20, and 21% above. Our DFT code gives the electrons' response and force constants. A repeat uses VASP. Our own scripts take slopes where runs give only forces or Berry phases, impose symmetry and sum rules, find the modes, and apply Gonze and Lee's formulas.", "caveats": ["In our tests r²SCAN's ε∞ was 7% above measurement in GaAs, but 29% in Cu₂O, whose band edge has d states."]}, "notes": ["Our DFT code calculated the response to a field and the vibrations at Γ by perturbation theory in RPBE, for the relaxed crystal. The k-mesh may be coarse for the vibrations. It wasn't refined further, since a small error in their forces would change the static permittivity by under 4%."], "caution": "Some of these results are doubtful; see the notes after them.", "structure": {"cell": {"a": 5.841}, "sites": [["Cu", "4a", 0, 0, 0], ["Br", "4c", 0.25, 0.25, 0.25]], "relaxed_in": "RPBE", "starting_structure": "a measured one from the Crystallography Open Database"}, "values": {"electronic_permittivity": 5.76, "static_permittivity": 10.7, "refractive_index": 2.399, "birefringence": 0, "lowest_optical_vibration_at_Γ_in_cm⁻¹": 95, "highest_vibration_at_Γ_without_the_longitudinal_shift_in_cm⁻¹": 95, "highest_vibration_at_Γ_with_the_longitudinal_shift_in_cm⁻¹": 130}, "notes_on_the_results": {"notes": ["Electronic permittivity ε∞, with the ions held: 5.76. Well below the gap and above the vibrations, the mean gives a refractive index of 2.399. In RPBE, whose gaps are usually too narrow, the least direct gap is only 0.49 eV, so the index and the figures that follow from it may be too large. In our tests r²SCAN's ε∞ was 7% above measurement in GaAs, but 29% in Cu₂O, whose band edge has d states.", "Born charges in e, as means over directions: Cu +1.27, Br −1.27.", "Static permittivity, with the ions free and the cell held: 10.7. The ions' part comes from the vibration at 95 cm⁻¹, whose kinetic energy is 56% Cu and 44% Br.", "Optical vibrations at Γ, without the longitudinal shift, in cm⁻¹: 95* (×3). Those marked * are infrared-active. With the field that a long polar wave brings, the highest frequency in any direction is 130 cm⁻¹."], "on_the_method": {"caveats": ["In RPBE, whose gaps are usually too narrow, the least direct gap is only 0.49 eV, so the index and the figures that follow from it may be too large."]}}, "run_times": {"this_calculation": ["Our DFT code, RPBE DFPT Γ-point phonons, permittivity and Born charges with their ground state (2 atoms, 9×9×9 k-mesh, 12×12×12 non-uniform k-mesh for the field's response in a reduced basis): 2.1 min on 4 vCPUs (Intel Xeon)."]}}